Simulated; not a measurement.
{"material": "amorphous SiO₂/largely crystalline HfO₂ with an oxide layer of W", "family": "dipole layers between amorphous silica and largely crystalline hafnia", "design": {"dopant": "W", "codopant": null, "share": 50}, "added_cations_1e14_per_cm2": {"W": 7.26}, "method": "Learned potentials made this structure. NEP89 quenched the two films, and PET-MAD relaxed them, and then, with every mass set to 25 u, melted the middle of the stack at 5000 K, held it at 3200 K for 4.5 ps, cooled it to 1400 K in 9 ps and then to 100 K, and relaxed it. r²SCAN at 500 eV (PAW, Γ point, dipole correction) then relaxed it for up to 12 steps, towards 0.12 eV/Å. Atoms tagged 0 stayed where the potentials put them, and those tagged 2 moved as one body. The undoped stacks' and crystalline oxides' values were calculated beforehand in the DFT code, with the same PAW files. A threshold shift is the vacuum step of a blank, which is the same stack with a layer of HfO₂, less this stack's.", "check_against_measurements": "This method missed its check: for six elements, differences between mean shifts were 0.32 V off, where 0.25 was allowed and predicting no change gives 0.44. That supports a large change's direction, and not its size. The other quantities are unchecked. No measured shift was compared for W.", "limits": "There is no silicon channel, gate metal or fixed charge, and the layer was put at the interface by hand. The potentials have no explicit long-range electrostatics. PET-MAD's energies favour large dipoles more than r²SCAN's do, so it probably exaggerates differences between layers. The slab's free faces can set its gap. The melt's height is fixed by an assumed volume for each oxide, which the added thickness mostly repeats.", "note": "This is one small glass. Its step scatters from glass to glass by 0.6 to 1.2 V, depending on the layer, so only the mean of many is a prediction. A state's shares are as the DFT code divides it among the atoms, and another division would give other shares.", "zero_of_the_shifts": "The blank only adds HfO₂ to HfO₂, which should shift nothing, yet its vacuum step lies 0.26 ± 0.05 V from that of the stack with no layer, for an unknown cause. So the zero of these shifts is unsure by about that much, and those from the blank were mostly more negative than the measured ones. This layer's mean shift is negative from the blank and positive from the stack with no layer, so the calculation doesn't show which way it moves a threshold.", "threshold_shift_of_all_cells_V": {"mean": -0.239, "standard_error": 0.08, "cells": 127, "mean_from_the_stack_with_no_layer": 0.022}, "r2SCAN": {"vacuum_step_hafnia_less_silica_eV": -1.747, "slab_gap_eV": 2.811, "highest_filled_state_shares": {"Si": 0.02, "O": 0.96, "Hf": 0.0, "W": 0.02}, "lowest_empty_state_shares": {"Si": 0.01, "O": 0.4, "Hf": 0.01, "W": 0.58}, "threshold_shift_V": 0.507, "largest_force_left_eV_per_angstrom": 0.111, "dopants": {"W": {"effective_coordination_number": 4.47, "oxygen_bond_angstrom": 1.826, "share_of_its_oxygens_on_Si": 0.38, "share_of_its_oxygens_on_Hf": 0.25}}, "Si_O_Si_bridges": 42, "oxygens_on_one_Si": 12, "O_O_bonds": 0}, "structure_from_the_learned_potentials": {"cell_angstrom": [10.5, 10.5, 31.0], "elements": "Si Si O O O O Si Si O Si Si Si O O Si O O O O O Si Si Si O Si Si O O Si Si O Si O O O O O Si Si O O O O O O O O O O O Si O Si O O O Si O O O Si O O O O O O O O Si Si O O O O O Hf Hf Hf O O O Hf O O O O O Hf O Hf O Hf O O O O Hf O O Hf O Hf Hf Hf O O Hf Hf O Hf O O O O O Hf O O O O O Hf Hf Hf O Hf O Hf O O O O O O Hf O O O O O Hf O Hf O O O O W O O O O O W O W O O O O O O O O O O W W O W O W W O O", "tags": "11101110100010000010101010011111000100001110011001001010010111100110010111211111121212222121212112221222111211222212111221212112221111222222112111111111111111111111111111111111", "positions_angstrom": [[2.103, 0.017, 12.403], [8.19, 0.983, 9.377], [1.993, 5.749, 9.711], [2.651, 1.291, 7.361], [3.382, 9.721, 13.049], [8.631, 9.31, 12.271], [4.37, 8.524, 12.519], [8.625, 1.405, 6.251], [8.012, 6.784, 12.545], [2.862, 2.906, 7.291], [1.826, 6.92, 8.644], [10.411, 3.842, 6.202], [4.022, 7.402, 13.631], [6.499, 3.457, 7.525], [7.624, 4.631, 7.569], [4.256, 3.054, 6.37], [7.015, 5.874, 6.745], [8.949, 10.359, 5.829], [6.002, 8.651, 12.47], [7.37, 8.236, 5.703], [8.871, 0.598, 15.086], [3.783, 0.12, 7.398], [2.794, 4.426, 10.132], [3.461, 9.398, 6.367], [7.517, 8.22, 11.928], [7.291, 8.768, 8.909], [8.755, 1.414, 7.894], [8.996, 4.255, 13.32], [9.571, 0.201, 12.157], [7.798, 3.841, 10.311], [5.071, 8.623, 16.343], [4.301, 5.944, 14.199], [2.096, 7.242, 5.498], [6.136, 8.044, 8.019], [7.091, 1.838, 5.765], [3.04, 4.975, 13.93], [9.135, 4.276, 7.114], [0.604, 6.722, 5.985], [6.324, 7.329, 6.556], [3.176, 3.6, 8.75], [4.436, 3.074, 12.738], [8.902, 0.867, 13.533], [7.465, 2.318, 9.921], [7.843, 4.937, 9.132], [9.776, 2.42, 5.62], [7.413, 8.006, 10.316], [1.673, 8.34, 9.416], [1.421, 3.504, 6.784], [3.222, 7.095, 7.821], [10.324, 2.013, 12.104], [3.409, 7.758, 6.343], [8.639, 8.682, 7.95], [9.193, 5.912, 13.246], [4.869, 7.239, 5.834], [3.848, 8.306, 10.976], [10.0, 7.893, 5.72], [8.78, 8.806, 6.302], [2.306, 10.485, 10.811], [7.026, 10.352, 9.157], [6.695, 4.151, 11.434], [5.23, 4.335, 12.045], [5.5, 5.36, 13.284], [9.359, 3.96, 10.74], [5.224, 0.85, 7.174], [3.758, 9.966, 8.859], [1.774, 3.772, 11.267], [4.201, 4.802, 10.866], [0.204, 5.249, 5.365], [0.657, 6.54, 7.603], [2.908, 9.232, 9.997], [5.748, 2.313, 6.653], [9.24, 0.497, 10.527], [6.197, 2.512, 22.0], [0.983, 2.508, 21.929], [7.9, 2.499, 25.63], [8.965, 2.631, 21.536], [7.268, 6.227, 19.907], [4.933, 4.281, 21.437], [4.754, 7.76, 21.497], [2.676, 5.894, 18.013], [3.676, 2.436, 21.461], [2.65, 6.004, 25.624], [9.944, 7.687, 21.467], [10.342, 2.502, 25.573], [8.703, 0.679, 19.977], [7.902, 5.998, 25.625], [2.644, 9.503, 25.627], [10.296, 7.755, 23.616], [9.047, 7.751, 25.203], [8.57, 7.881, 19.959], [6.46, 9.499, 24.102], [0.953, 4.269, 20.001], [9.048, 0.748, 25.205], [0.919, 5.982, 21.982], [7.573, 4.246, 23.813], [6.091, 7.889, 20.04], [8.928, 9.502, 21.815], [3.794, 0.75, 25.203], [5.046, 0.749, 23.618], [7.575, 0.747, 23.817], [2.149, 2.581, 20.115], [5.047, 7.748, 23.616], [3.794, 7.752, 25.2], [3.796, 4.251, 25.204], [10.109, 0.717, 21.467], [3.636, 9.708, 21.407], [3.587, 4.311, 19.788], [1.21, 6.004, 24.097], [7.448, 9.543, 20.333], [6.16, 6.06, 21.87], [6.46, 5.998, 24.102], [7.574, 7.75, 23.815], [5.046, 4.249, 23.62], [10.298, 0.75, 23.617], [0.911, 9.434, 21.907], [10.343, 6.003, 25.57], [2.261, 5.981, 20.242], [6.16, 9.529, 21.995], [8.435, 3.086, 18.558], [2.324, 7.754, 23.808], [2.325, 0.753, 23.811], [3.352, 7.701, 20.002], [6.459, 2.496, 24.103], [7.452, 2.369, 20.249], [1.208, 9.504, 24.098], [5.527, 5.925, 18.45], [4.85, 0.791, 21.569], [10.338, 9.504, 25.572], [1.211, 2.502, 24.099], [2.649, 2.503, 25.628], [6.521, 4.211, 20.105], [3.272, 2.574, 15.36], [9.855, 4.798, 16.557], [1.943, 8.372, 15.41], [5.085, 9.499, 25.57], [9.047, 4.248, 25.2], [5.091, 2.499, 25.576], [5.093, 6.003, 25.576], [7.896, 9.499, 25.635], [2.325, 4.252, 23.813], [3.65, 5.935, 21.738], [10.187, 4.267, 21.564], [10.297, 4.248, 23.614], [2.038, 9.294, 20.176], [9.288, 6.499, 14.772], [2.254, 0.467, 16.404], [1.133, 0.744, 20.065], [8.998, 2.004, 15.926], [6.18, 9.875, 16.686], [10.11, 10.213, 15.699], [8.888, 5.756, 21.198], [0.089, 5.795, 12.42], [0.556, 10.089, 12.619], [2.363, 1.486, 13.01], [8.971, 6.828, 16.585], [6.991, 9.698, 18.24], [3.285, 1.726, 17.308], [3.512, 1.082, 18.977], [4.421, 3.371, 17.419], [1.036, 3.512, 13.865], [8.281, 5.992, 18.084], [5.067, 0.812, 16.837], [7.416, 10.442, 15.403], [7.129, 4.165, 16.223], [7.674, 7.936, 16.335], [6.138, 0.826, 20.059], [0.84, 7.613, 20.043], [2.807, 3.099, 13.763], [1.122, 9.375, 16.491], [1.93, 2.706, 17.929], [8.61, 3.56, 16.83], [4.525, 5.793, 15.83], [0.01, 3.774, 12.18], [4.233, 5.188, 17.56], [10.323, 7.903, 17.04], [1.791, 9.204, 18.139]]}, "structure_after_r2SCAN": {"cell_angstrom": [10.5, 10.5, 31.0], "elements": "Si Si O O O O Si Si O Si Si Si O O Si O O O O O Si Si Si O Si Si O O Si Si O Si O O O O O Si Si O O O O O O O O O O O Si O Si O O O Si O O O Si O O O O O O O O Si Si O O O O O Hf Hf Hf O O O Hf O O O O O Hf O Hf O Hf O O O O Hf O O Hf O Hf Hf Hf O O Hf Hf O Hf O O O O O Hf O O O O O Hf Hf Hf O Hf O Hf O O O O O O Hf O O O O O Hf O Hf O O O O W O O O O O W O W O O O O O O O O O O W W O W O W W O O", "tags": "11101110100010000010101010011111000100001110011001001010010111100110010111211111121212222121212112221222111211222212111221212112221111222222112111111111111111111111111111111111", "positions_angstrom": [[2.11, 0.095, 12.364], [8.202, 0.979, 9.37], [1.993, 5.744, 9.703], [2.651, 1.291, 7.361], [3.432, 9.846, 12.974], [8.665, 9.206, 12.256], [4.368, 8.604, 12.474], [8.625, 1.405, 6.251], [7.969, 6.75, 12.51], [2.862, 2.906, 7.291], [1.826, 6.92, 8.644], [10.411, 3.842, 6.202], [3.995, 7.526, 13.609], [6.499, 3.457, 7.525], [7.624, 4.631, 7.569], [4.256, 3.054, 6.37], [7.015, 5.874, 6.745], [8.949, 10.359, 5.829], [6.006, 8.686, 12.423], [7.37, 8.236, 5.703], [8.764, 0.875, 14.843], [3.783, 0.12, 7.398], [2.859, 4.464, 10.125], [3.461, 9.398, 6.367], [7.489, 8.178, 11.902], [7.291, 8.768, 8.909], [8.755, 1.414, 7.894], [9.115, 4.406, 13.383], [9.559, 0.068, 12.067], [7.85, 3.868, 10.329], [5.118, 8.824, 16.203], [4.276, 6.05, 14.114], [2.096, 7.242, 5.498], [6.136, 8.044, 8.019], [7.091, 1.838, 5.765], [3.031, 5.101, 13.74], [9.135, 4.276, 7.114], [0.604, 6.722, 5.985], [6.324, 7.329, 6.556], [3.176, 3.6, 8.75], [4.481, 3.158, 12.655], [8.842, 0.945, 13.262], [7.553, 2.328, 9.964], [7.843, 4.937, 9.132], [9.776, 2.42, 5.62], [7.414, 7.987, 10.295], [1.651, 8.347, 9.402], [1.421, 3.504, 6.784], [3.222, 7.095, 7.821], [10.455, 2.167, 12.016], [3.409, 7.758, 6.343], [8.639, 8.682, 7.95], [9.278, 6.054, 13.177], [4.869, 7.239, 5.834], [3.818, 8.343, 10.956], [10.0, 7.893, 5.72], [8.78, 8.806, 6.302], [2.266, 10.531, 10.767], [7.026, 10.352, 9.157], [6.756, 4.178, 11.455], [5.278, 4.428, 11.989], [5.493, 5.484, 13.21], [9.384, 4.093, 10.779], [5.224, 0.85, 7.174], [3.758, 9.966, 8.859], [1.935, 3.841, 11.36], [4.298, 4.882, 10.767], [0.204, 5.249, 5.365], [0.657, 6.54, 7.603], [2.872, 9.258, 9.98], [5.748, 2.313, 6.653], [9.283, 0.439, 10.478], [6.162, 2.959, 21.797], [0.934, 2.977, 21.754], [7.845, 2.978, 25.444], [8.934, 3.14, 21.235], [7.249, 6.699, 19.714], [4.931, 4.75, 21.25], [4.714, 8.234, 21.31], [2.634, 6.311, 17.876], [3.64, 2.916, 21.259], [2.596, 6.482, 25.438], [9.916, 8.166, 21.285], [10.287, 2.981, 25.387], [8.657, 1.135, 19.78], [7.847, 6.476, 25.439], [2.589, 9.982, 25.442], [10.241, 8.233, 23.43], [8.992, 8.23, 25.017], [8.546, 8.352, 19.785], [6.405, 9.978, 23.917], [0.958, 4.736, 19.835], [8.993, 1.227, 25.019], [0.88, 6.468, 21.802], [7.518, 4.724, 23.627], [6.055, 8.349, 19.864], [8.88, 9.981, 21.634], [3.739, 1.229, 25.017], [4.991, 1.228, 23.432], [7.52, 1.225, 23.631], [2.1, 3.016, 19.942], [4.992, 8.227, 23.43], [3.739, 8.231, 25.014], [3.742, 4.73, 25.018], [10.043, 1.198, 21.278], [3.594, 10.178, 21.258], [3.628, 4.778, 19.551], [1.156, 6.483, 23.911], [7.41, 10.002, 20.142], [6.121, 6.534, 21.7], [6.405, 6.477, 23.916], [7.519, 8.229, 23.629], [4.991, 4.728, 23.434], [10.243, 1.229, 23.431], [0.866, 9.919, 21.721], [10.288, 6.482, 25.384], [2.221, 6.478, 20.031], [6.118, 10.01, 21.807], [8.079, 3.345, 18.107], [2.269, 8.233, 23.623], [2.27, 1.232, 23.625], [3.322, 8.193, 19.821], [6.404, 2.975, 23.917], [7.394, 2.814, 19.984], [1.153, 9.982, 23.912], [5.498, 6.335, 18.284], [4.813, 1.261, 21.37], [10.283, 9.982, 25.386], [1.156, 2.981, 23.914], [2.594, 2.982, 25.443], [6.535, 4.689, 19.955], [3.391, 2.822, 15.25], [9.778, 5.098, 16.469], [1.915, 8.89, 15.229], [5.03, 9.978, 25.384], [8.992, 4.726, 25.014], [5.036, 2.978, 25.391], [5.038, 6.482, 25.39], [7.841, 9.978, 25.45], [2.27, 4.731, 23.627], [3.618, 6.386, 21.517], [10.163, 4.755, 21.379], [10.242, 4.727, 23.428], [2.018, 9.791, 19.992], [9.426, 6.79, 14.633], [2.069, 0.937, 16.311], [1.04, 1.225, 19.88], [8.876, 2.368, 15.497], [6.12, 10.169, 16.512], [9.978, 10.552, 15.563], [8.864, 6.234, 21.014], [0.137, 5.952, 12.312], [0.564, 10.13, 12.592], [2.361, 1.554, 13.001], [8.991, 7.171, 16.406], [7.0, 10.057, 18.035], [3.245, 2.108, 17.173], [3.411, 1.434, 18.863], [4.482, 3.65, 17.374], [1.062, 3.617, 13.868], [8.244, 6.446, 17.929], [4.92, 1.019, 16.717], [7.282, 10.802, 15.194], [7.106, 4.688, 15.789], [7.737, 8.296, 16.051], [6.086, 1.271, 19.841], [0.818, 8.097, 19.873], [2.834, 3.223, 13.625], [1.038, 9.792, 16.348], [1.949, 3.184, 17.779], [8.476, 3.896, 16.439], [4.421, 5.921, 15.744], [0.076, 3.889, 12.188], [4.178, 5.483, 17.542], [10.325, 8.259, 16.899], [1.757, 9.606, 17.974]]}, "run_times": ["melt and quench of 2 cells with the learned potential PET-MAD, 64 runs (176 atoms): 2,266 to 5,828 s each on 4 vCPUs (AMD EPYC, Intel Xeon).", "r²SCAN relaxation, 126 runs (176 atoms): 113 to 816 s each on 16 vCPUs (AMD EPYC, Intel Xeon).", "HSE06 single point, 4 runs (176 atoms): 574 to 992 s each on 16 vCPUs (AMD EPYC, Intel Xeon).", "r²SCAN relaxation (176 atoms): 554 s on 16 vCPUs (AMD EPYC)."]}